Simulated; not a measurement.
{"formula": "Rb3CaNp2O9", "space_group": "P3m1", "property": "relaxed structure and formation energy", "method": {"name": "r²SCAN+U (U = 1 eV on Np)", "program": "dft", "known_error": "On 18 oxides and halides of Np and Pu in our tests, each left out of the fit of its elements' energies, it missed measured formation enthalpies by 0.04 eV per atom on average, but, partly against estimated enthalpies, it put some halides 0.05 to 0.27 too low."}, "notes": ["A learned potential took the relaxation's first steps, and DFT finished it. No distortion of lower symmetry was looked for, except any that an order of spins or orbitals brings, so the crystal may be unstable against one.", "The values with spin–orbit coupling rest on a further run, with no atom moved and the spins started along c. All the others leave it out.", "The hull is built from a list of measured and predicted phases of these elements, in the same method. Most of those were relaxed by a learned potential and then loosely by DFT, which in a few left the potential's cell as it was.", "The energies of the metals with a U, and of O₂, F₂ and Cl₂, each have a shift that is fitted to measured formation enthalpies.", "A label such as Rb1 counts that element's sites, in the structure's order.", "The formation energy is relative to bcc Rb, fcc Ca, Np's fitted energy and O₂'s fitted energy.", "Our list of phases has no other structure of this formula, so none was compared.", "The moments on neptunium are the spins alone, without the orbital moment, which opposes the spin and is usually as large or larger. The real moments on neptunium, and their order, may be quite different, or they may vanish.", "Neptunium has no stable isotope, so this crystal is radioactive.", "The formation energy isn't corrected for spin–orbit coupling.", "In our tests on NpO₂ and PuO₂, the gap in r²SCAN+U was 0.9 to 1.4 eV too narrow (against the measured gaps in McCleskey et al., J. Appl. Phys. 113, 013515, 2013).", "With spin–orbit coupling a gap in r²SCAN+U is usually too narrow, so it needn't be nearer the real one than the gap without.", "r²SCAN+U can choose the wrong magnetic order, or give one to a crystal that really has none.", "With a U, an order of the f orbitals can distort a crystal far more than it really does."], "caution": "Some of these results are doubtful; see the notes after them.", "values": {"formation_energy_eV_per_atom": -2.687, "energy_above_hull_meV_per_atom": 58, "band_gap_eV": 1.4, "gap_is_direct": false, "least_direct_gap_eV": 1.42, "density_g_per_cm3": 6.28, "volume_Å3_per_atom": 16.11, "magnetic_order": "ferromagnetic", "kind_of_order_is_decided_in_this_method": false, "net_moment_μB_per_formula_unit": 1.0, "band_gap_with_spin_orbit_eV": 1.01, "dimensions_of_bonding": 3, "is_polar": false, "nearest_neighbours_Å": {"Np–O": 1.96, "Ca–O": 2.33, "Rb–O": 3.02}, "neighbours": {"Rb1": "12 O (3 at 3.02, 3 at 3.04 and 6 at 3.05 Å) [RbO₁₂ cuboctahedron]", "Rb2 and Rb3": "12 O at 3.04 to 3.12 Å [RbO₁₂ cuboctahedron]", "Ca": "6 O (3 at 2.33 and 3 at 2.39 Å) [CaO₆ octahedron]", "Np1": "6 O (3 at 1.96 and 3 at 2.09 Å) [NpO₆ octahedron]", "Np2": "6 O (3 at 1.97 and 3 at 2.21 Å) [NpO₆ octahedron, uneven bonds]", "O1 and O3": "1 Np at 1.96 to 1.97 Å, 1 Ca at 2.33 to 2.39 Å and 4 Rb at 3.02 to 3.06 Å", "O2": "2 Np at 2.09 and 2.21 Å (180° apart) and 4 Rb (2 at 3.05, 1 at 3.10 and 1 at 3.12 Å)"}, "shortest_distances_of_other_pairs_Å": {"Rb–Np": 3.68, "Rb–Ca": 3.7}, "lowest_mixture_of_other_formulas": [{"formula": "Rb4CaNp3O12", "space_group": "Im-3m", "share_of_atoms": 0.667, "formation_energy_eV_per_atom": -2.842, "structure_is_from": "Alexandria"}, {"formula": "Rb2NpO4", "space_group": "I4/mmm", "share_of_atoms": 0.156, "formation_energy_eV_per_atom": -2.655, "structure_is_from": "the Materials Project"}, {"formula": "Ca3NpO6", "space_group": "R-3", "share_of_atoms": 0.111, "formation_energy_eV_per_atom": -3.321, "structure_is_by_analogy": true}, {"formula": "RbO2", "space_group": "I4/mmm", "share_of_atoms": 0.067, "formation_energy_eV_per_atom": -1.022, "structure_is_from": "the Materials Project"}], "energy_above_that_mixture_meV_per_atom": 58}, "structure": {"cell": {"a": 6.103, "c": 7.493}, "sites": [["Rb", "1a", 0, 0, 0], ["Rb", "1b", "1/3", "2/3", 0.3392], ["Rb", "1c", "2/3", "1/3", 0.6549], ["Ca", "1a", 0, 0, 0.4944], ["Np", "1b", "1/3", "2/3", 0.8351], ["Np", "1c", "2/3", "1/3", 0.1637], ["O", "3d", 0.1812, 0.8188, 0.6851], ["O", "3d", 0.4958, 0.5042, 0.9941], ["O", "3d", 0.8206, 0.1794, 0.3128]], "relaxed_in": "r²SCAN+U (U = 1 eV on Np)", "before_relaxation": {"source": "a calculated one from the Alexandria database", "space_group": "P-3m1", "cell": {"a": 6.163, "c": 7.564}, "sites": [["Rb", "1a", 0, 0, 0], ["Rb", "2d", "1/3", "2/3", 0.342], ["Ca", "1b", 0, 0, 0.5], ["Np", "2d", "1/3", "2/3", 0.8373], ["O", "3e", 0.5, 0, 0], ["O", "6i", 0.1808, 0.8192, 0.6871]]}}, "notes_on_the_results": {"notes": ["The lowest orders that were compared lie within 1 meV per magnetic atom of each other, so in this method the crystal would order only below about 10 K, if at all, unless other pairs of spins couple more strongly.", "The crystal's structure is within 0.1 Å of space group P-3m1.", "The crystal's relaxation began in space group P-3m1 with 15 atoms in the primitive cell, and didn't keep that symmetry.", "Through its 6 O, Ca shares corners with 6 Np. Through its 6 O, each Np shares corners with 3 Ca and 3 Np (Np–O–Np 180°). That count leaves out Rb.", "The magnetic order is undecided, since the lowest states are too close to rank with confidence.", "Occupations of the f shells' natural orbitals, out of 1 for each spin, with U = 1 eV on Np: Np2, majority 1.00, 0.36, 0.34 × 2, 0.17, 0.14 × 2 and minority 0.26, 0.24 × 2, 0.16, 0.13 × 2, 0.00; Np1, majority 0.39 × 3, 0.23, 0.21 × 2, 0.00 and minority 0.38, 0.37 × 2, 0.23, 0.21 × 2, 0.00. These 5f orbitals are found without spin–orbit coupling, which would mix them, so the real states are combinations of them.", "The electrons with a U may settle in several states, and this is the lowest that a search found in this cell. The orbitals with a U have less symmetry than the starting structure, and the atoms were free to follow.", "The band gap runs from the top of the valence bands at K in the majority spin to the bottom of the conduction bands at A in the other. The least direct gap within one spin lies at K."]}, "run_times": {"relaxation_and_ground_state": ["The learned potential PET-OMat, first guess at the structure, which DFT may not use (15 atoms): 13 s on 4 vCPUs (AMD EPYC).", "r²SCAN+U single point, 13 runs: from 11 s (15 atoms, 36 k-points, light settings) to 2.2 min (30 atoms, 32 k-points, spin-polarised, light settings) on 4 vCPUs, summing to 9.0 min.", "r²SCAN+U single point, 4 runs (spin-polarised): from 15 s (15 atoms, 36 k-points) to 43 s (30 atoms, 72 k-points) on 16 vCPUs, summing to 1.9 min.", "r²SCAN+U search for the lowest filling of the orbitals, 3 runs (15 atoms, 18 k-points, spin-polarised, light settings): 18 s to 6.2 min each on 4 vCPUs (Intel Xeon), summing to 9.8 min.", "r²SCAN+U relaxation, 2 runs (15 atoms, 36 k-points, spin-polarised): 11 s (2 steps) and 66 s (7 steps) on 16 vCPUs.", "r²SCAN+U single point with band energies, 2 runs (15 atoms, 144 k-points, spin-polarised): 18 s (bands at 27 k-points) and 42 s (bands at 39 k-points) on 16 vCPUs.", "r²SCAN+U single point with band energies (15 atoms, 36 k-points, bands at 11 k-points, spin-polarised): 43 s on 4 vCPUs (Intel Xeon).", "r²SCAN+U+SOC single point with band energies, 2 runs (15 atoms, 36 k-points): 68 s (with a search for the band edges over many further k-points) and 87 s (bands at 11 k-points) on 16 vCPUs.", "Together these used 3.1 vCPU-hours."]}}